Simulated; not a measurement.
{"formula": "CsOH·2H2O", "space_group": "Pca2_1", "property": "point defect", "of": {"defect": "interstitial Li"}, "method": {"name": "HSE06 supercell at one k-point, with the atoms held where r²SCAN left them after a search in PBEsol, and corrected for its size", "program": "VASP 6.6.1, with our DFT code for the band gap and the permittivities, and pydefect 0.10.1 for the correction"}, "notes": ["Charges from +1 to −1 were calculated, in a supercell of 144 atoms whose images lie 11.3 Å apart. There, at one mean-value k-point, away from Γ, VASP relaxed seven defect structures with PBEsol, and then, with r²SCAN, the best at each charge that the defect held. A relaxation stops, often at its first step in the second functional, once it is predicted to gain under 4 meV more in the first or 8 meV in the second, and that gain is counted. One that runs out of steps may have up to 50 meV left. The size correction (after Kumagai and Oba) uses a static permittivity of 6.6 to 10.0 by axis.", "Only its likeliest places were calculated, so a lower one may have been missed. Only the nearest neighbours are listed, so longer bonds may be left out.", "The remaining notes are on the crystal's structure and ground state.", "The gap in r²SCAN is typically 20 to 30% too narrow, by our tests."], "caution": "Some of these results are doubtful; see the notes after them.", "structure": {"cell": {"a": 13.205, "b": 6.745, "c": 9.038}, "sites": [["Cs", "4a", 0.0797, 0.0623, 0], ["Cs", "4a", 0.154, 0.4028, 0.3882], ["O", "4a", 0.0093, 0.3114, 0.6728], ["O", "4a", 0.0597, 0.6843, 0.7395], ["O", "4a", 0.1255, 0.5251, 0.0047], ["O", "4a", 0.1448, 0.8955, 0.3614], ["O", "4a", 0.197, 0.1921, 0.6934], ["O", "4a", 0.2287, 0.8069, 0.6252], ["H", "4a", 0.0341, 0.7507, 0.2454], ["H", "4a", 0.0439, 0.5447, 0.7108], ["H", "4a", 0.0719, 0.5864, 0.0708], ["H", "4a", 0.108, 0.5795, 0.9071], ["H", "4a", 0.1267, 0.7213, 0.692], ["H", "4a", 0.1232, 0.2265, 0.686], ["H", "4a", 0.1777, 0.8663, 0.4588], ["H", "4a", 0.1962, 0.8669, 0.2844], ["H", "4a", 0.2051, 0.0529, 0.6644], ["H", "4a", 0.2246, 0.707, 0.0889]], "relaxed_in": "r²SCAN", "starting_structure": "a measured one from the Crystallography Open Database"}, "values": {"host_band_gap_eV": 6.43, "stable_charges": [1, 0], "further_charges_may_be_stable": true, "transition_levels": [{"charges": "+1/0", "above_valence_band_eV": null, "below_conduction_band_eV": null}]}, "ground_state": {"method": "r²SCAN", "program": "our DFT code", "energy_above_hull_meV_per_atom": 0, "magnetic_order": "none"}, "notes_on_the_results": {"notes": ["VASP then ran HSE06 on two of the defect's structures and on the perfect cell, with the atoms held. Those are the states that were stable in r²SCAN or might become so, and the hybrid hasn't tested any other charge. The valence-band top is the perfect cell's highest level, moved by r²SCAN's step from its k-point to the true top, and the gap of 6.4 eV is HSE06's by our DFT code.", "As the Fermi level rises through the gap, the defect's charge goes from +1 to 0. (+1/0) isn't settled: at a charge of 0, the study in r²SCAN, with self-interaction taken out, traps its electron, and the hybrid binds it less than that study does, and by under 0.6 eV if at all, on a structure from that study. It isn't known whether the defect can turn negative.", "Counting from the valence-band top, the study from r²SCAN's energies, in the same gap, has (+1/0) at 4.82 eV. That study's energy at a charge of 0 isn't plain r²SCAN's, whose self-interaction tends to spread a carrier. The trapped electron's energy is taken from its orbital, as calculated in the same structure without that carrier.", "At a charge of +1, it has 3 O at 1.88 to 1.92 Å and 1 H at 1.90 Å.", "With self-interaction taken out, the study in r²SCAN traps an electron 1.61 eV from the conduction-band bottom, at a charge of 0. Methods can differ by half an eV or more on such a carrier, even on one structure.", "These further numbers aren't settled. A state at a charge of 0 isn't counted, since a carrier is bound less than in r²SCAN with its self-interaction taken out. If it is counted, then by HSE06's own states, at +1 and 0, (+1/0) lies 0.03 eV below the conduction-band bottom.", "No starting structure put a second electron into the first one's distortion, so a state with two may lie lower than any here, which would deepen its level or add one.", "HSE06 often makes so wide a gap too narrow, by a few tenths of an eV or, in the widest, by over 2 eV, so levels may lie further from one edge or both than is given, and one just inside the true gap may be missed."], "on_the_method": {"known_error": "This sort of defect wasn't checked systematically, but donors' levels deeper than 0.1 eV were 0.3 eV from measured ones on average, and anion vacancies' 0.5 eV."}}, "run_times": {"this_property": ["Our DFT code, r²SCAN single point (72 atoms, 12 k-points): 23 s on 16 vCPUs (Intel Xeon).", "Our DFT code, HSE06 single point (72 atoms, 8 k-points): 76 s on 32 vCPUs (AMD EPYC).", "Our DFT code, r²SCAN single point with band energies (72 atoms, 32 k-points, bands at 4 k-points): 21 s on 16 vCPUs (Intel Xeon).", "Our DFT code, r²SCAN DFPT Γ-point phonons, permittivity and Born charges with their ground state (72 atoms, 12 k-points, further k-points of its own for the field's response): 4.8 min on 16 vCPUs (Intel Xeon).", "pydefect, finite-size charge corrections, 15 runs: 2 to 6 s each on 4 vCPUs (AMD EPYC), summing to 47 s.", "Its runs, timed or not, include those on the perfect crystal, and the semilocal search for the defect's structures."]}}